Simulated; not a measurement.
{"formula": "Au5Zn", "space_group": "C2/m", "property": "orbital make-up of the electronic states", "method": {"name": "r²SCAN, with Löwdin's projections of the states", "program": "our DFT code", "known_error": "In our tests on 61 crystals, our DFT code and VASP agreed within 0.05 eV on a centre and 1 point on a share nine times in ten, but another choice of orbitals often changes a share by 10 to 60% of itself, and typically moves a centre by 0.1 eV, or by 0.3 for an early metal's d and 0.7 for a metal's p."}, "notes": ["Our DFT code projects the states on free atoms' orbitals, made orthogonal by Löwdin's method, and our own script averages over energy, so counts and shares are approximate.", "A shell's centre is the mean energy of the middle 80% of its filled states, over all its element's atoms, and its marks are the means around their 10% and 90% points. Its count includes its share of the bonds, so a formally empty shell has one too.", "In our tests against measurement (in arXiv:1505.05245 and arXiv:2007.11150), r²SCAN put the d states of Zn and Cd 1.6 to 3.2 eV too high.", "Energies are from the Fermi level, and states are counted down to −12 eV, or −17 for Zn 3d. A shell may have gaps between its marks, so its centre is a mean and needn't be a level. Weight in a distant band can pull a mark far out, and the centre too.", "Densities of states are of both spins, and are converged to about 5%, except beside narrow peaks and in dips. Those at the Fermi level are averaged over about 0.1 eV, so beside a steep edge they take in its tail.", "These states are calculated without spin–orbit coupling, which would split Au 5d."], "caution": "Some of these results are doubtful; see the notes after them.", "values": {"filled_shells": {"Au 5d": {"electrons_per_atom": 9.8, "centre_eV": -4.54, "lower_mark_eV": -6.6, "upper_mark_eV": -2.6}, "Zn 3d": {"electrons_per_atom": 10.0, "centre_eV": -7.76, "lower_mark_eV": -8.0, "upper_mark_eV": -6.8}}, "states_at_the_fermi_level_per_eV_per_atom": 0.28, "mean_states_per_eV_per_atom_in_ranges_from_the_fermi_level": {"−1.5 to 0 eV": 0.29, "−0.3 to 0 eV": 0.27, "0 to 0.3 eV": 0.27, "0 to 1.5 eV": 0.26}, "shares_at_the_fermi_level_percent": {"Au 5d": 26, "the rest": 74}, "states_at_the_fermi_level_per_eV_per_atom_of_its_element": {"Au 5d": 0.085, "Zn 3d": 0.005}}, "structure": {"cell": {"a": 4.974, "b": 8.83, "c": 4.935, "beta": 109.66}, "sites": [["Au", "2a", 0, 0, 0], ["Au", "4g", 0, 0.3387, 0], ["Au", "4h", 0, 0.1661, 0.5], ["Zn", "2d", 0, 0.5, 0.5]], "relaxed_in": "r²SCAN", "starting_structure": "a calculated one from the Alexandria database"}, "ground_state": {"method": "r²SCAN", "program": "our DFT code", "energy_above_hull_meV_per_atom": 24, "magnetic_order": "none"}, "notes_on_the_results": {"notes": ["Within 1.5 eV of the Fermi level the density of states, per eV and atom and averaged over about 0.1 eV, is highest (0.32) at −1.05 eV. Within 1.5 eV of the Fermi level it is lowest (0.23) at +1.40 eV.", "The rest of the states lies in shells that aren't named, such as most elements' outer s, or in no orbital, as between the atoms. At the Fermi level it is so large that the named shells are a poor description. Most metals' empty p shells aren't projected on, so their neighbours' counts and shares take in part of that weight.", "The remaining notes are on the crystal's structure and ground state.", "Another structure of this formula, one from Alexandria in space group Cmmm, lies 14 meV per atom below the crystal."]}, "run_times": {"this_property": ["Our DFT code, r²SCAN single point with density of states (6 atoms, 648 k-points, 3,584-point k-mesh for the density of states): 34 s on 16 vCPUs (Intel Xeon)."]}}